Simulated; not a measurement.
{"formula": "Al0.867Ru0.133As", "space_group": "F-43m", "property": "random alloy", "of": {"alloy": "Al1-xRuxAs", "x": 0.133}, "method": {"name": "r²SCAN on a special quasirandom cell of 60 atoms, at 0 K and without the entropy of mixing; the gap is HSE06's without spin–orbit coupling, from that cell's highest filled level to its lowest empty one", "program": "The DFT code, and icet 4.0 for the arrangement", "known_error": "In our tests on 13 compounds of Ru, Rh or Os without moments, to which it gave under 2.3 eV, HSE06's gap was always wider than the measured one, by 0.35 eV on average."}, "notes": ["The gap is that of one small arrangement, whose outermost levels may lie on a few atoms, so it can differ in a larger cell.", "Al and Ru differ by an odd number of valence electrons. The cell has no spin and no defect to compensate that, where a real alloy may trap or compensate its carriers.", "The cell holds only 4 Ru atoms, so it is a rough stand-in for a random alloy.", "The distances are means over each shared site's 4 nearest atoms.", "The formation energy is relative to fcc Al, hcp Ru and black As (not its usual form)."], "structure": {"cell": {"a": 5.658}, "sites": [[{"Al": 0.867, "Ru": 0.133}, "4a", 0, 0, 0], ["As", "4c", 0.25, 0.25, 0.25]], "relaxed_in": "r²SCAN", "starting_structure": "one between the relaxed AlAs and RuAs, both begun in the structure of AlAs, which is a measured one from the Crystallography Open Database"}, "values": {"band_gap_eV": 0.5, "mixing_energy_meV_per_atom": 84.2, "interaction_parameter_eV_per_shared_site": 1.458, "formation_energy_eV_per_atom": -0.451, "density_g_per_cm3": 4.1, "volume_Å3_per_atom": 22.64, "volume_above_vegards_law_percent": 0.7, "mean_nearest_neighbour_distances_Å": {"Al–As": 2.46, "Ru–As": 2.38}}, "ground_state": {"method": "r²SCAN", "program": "dft", "energy_above_hull_meV_per_atom": 157}, "notes_on_the_results": {"notes": ["Among measured and predicted phases the hull is of AlAs (F-43m), RuAs2 (Pnnm) and Ru2Al3 (I4/mmm), and lies 73 meV per atom below the end members in this structure, from which the mixing energy is taken.", "Neither end member was found to have moments, and the cell was calculated without spin. Another cell, which was started with parallel spins on Ru, gave a mixing energy of 85.2 meV per atom, at x = 0.133.", "The structure is the supercell's average, in AlAs's symmetry, and the atoms lie up to 0.20 Å from its sites. A learned potential took the relaxation's first steps, and DFT finished it."]}, "run_times": {"this_property": ["r²SCAN single point, 2 runs (2 atoms): 5 s (6×6×6 k-mesh, spin-polarised) and 5 s (9×9×9 k-mesh) on 4 vCPUs (Intel Xeon).", "r²SCAN relaxation (2 atoms, 6×6×6 k-mesh, 4 steps): 3 s on 4 vCPUs (Intel Xeon).", "r²SCAN single point with band energies, 4 runs (2 atoms, 6×6×6 k-mesh): from 3 s (bands at 12 k-points) to 4 s (bands at 11 k-points) on 4 vCPUs (Intel Xeon), summing to 15 s.", "The learned potential PET-MAD, first guess at the structure, which DFT may not use (2 atoms): 15 s on 4 vCPUs (AMD EPYC).", "r²SCAN single point, 11 runs: from 5 s (2 atoms, 6×6×6 k-mesh, spin-polarised) to 38 s (2 atoms, 2,400 k-points) on 4 vCPUs (AMD EPYC), summing to 2.2 min.", "r²SCAN single point, 2 runs (60 atoms): 3.0 min (96 k-points) and 8.8 min (80 k-points, spin-polarised) on 16 vCPUs (AMD EPYC).", "r²SCAN relaxation, 5 runs (2 atoms): from 5 s (1,024 k-points, 2 steps) to 13 s (17×17×17 k-mesh, 4 steps) on 4 vCPUs (AMD EPYC), summing to 49 s.", "r²SCAN relaxation, 2 runs (60 atoms, 36 k-points): 3.5 min (7 steps) and 6.5 min (spin-polarised, 6 steps) on 16 vCPUs (AMD EPYC).", "r²SCAN single point with band energies (2 atoms, 10×10×10 k-mesh, bands at 177 k-points): 6 s on 4 vCPUs (AMD EPYC).", "r²SCAN single point with band energies, 3 runs (60 atoms, 3×3×3 k-mesh): from 1.9 min (bands at 30 k-points) to 3.1 min (bands at 59 k-points) on 16 vCPUs (AMD EPYC), summing to 8.0 min.", "The learned potential PET-OMat, relaxations of the shaken end members, with the choice of their supercell (60 atoms): 4.0 min on 4 vCPUs (AMD EPYC).", "icet and the learned potential PET-OMat, search for a special quasirandom structure, and its relaxation to start DFT from (60 atoms): 52 s on 4 vCPUs (AMD EPYC).", "HSE06 single point with band energies (60 atoms, 8 k-points, bands at 3 k-points): 3.0 min on 32 vCPUs (AMD EPYC).", "Together these used 10 vCPU-hours.", "Its runs, timed or not, include those on its pure end members."]}}